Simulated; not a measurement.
{"formula": "Fe7Co", "space_group": "C2/m", "property": "electric field gradients and quadrupole couplings", "method": {"name": "r²SCAN", "program": "dft", "known_error": "In our tests on 74 crystals, none a known magnet or with a U, 83 quadrupole couplings lay typically 10% from the measured ones, but small ones can be far off, and in four salts with nearly degenerate d orbitals Fe's Mössbauer splittings were mostly 1.6 to 3 times too large."}, "notes": ["The gradients are for atoms at rest. Vzz is the tensor's principal value of largest size. A coupling is the size of eQVzz/h, for the isotope's tabulated quadrupole moment Q (Stone, IAEA, INDC(NDS)-0833, 2021). A site's number counts its element's sites in the structure's order.", "The gradients are those of the magnetic state, whose order, uneven filling of the orbitals or slight distortion can give a site a gradient or an asymmetry that the structure's symmetry forbids. Where it makes a site's atoms differ, the largest is given. An NQR line leaves out the hyperfine field of that order, which would split it.", "The remaining notes are on the crystal's structure and ground state.", "r²SCAN puts the magnetic metals Cr, Fe and Co too low in energy beside many of their compounds, so one that has been made can seem unstable, most of all where that element is among its competing phases.", "r²SCAN can give a metal moments that are too large, or that the real one lacks, and can choose the wrong order."], "caution": "Some of these results are doubtful; see the notes after them.", "values": {"sites": {"Fe1": {"Vzz_1e21_V_per_m2": -0.62, "asymmetry": 0.71}, "Fe2": {"Vzz_1e21_V_per_m2": 1.27, "asymmetry": 0.09}, "Fe3": {"Vzz_1e21_V_per_m2": 0.76, "asymmetry": 0.03}, "Fe4": {"Vzz_1e21_V_per_m2": 0.44, "asymmetry": 0.88}, "Co": {"Vzz_1e21_V_per_m2": -0.28, "asymmetry": 0.15, "Vzz_axis": "at 77° to its shortest bond (to Fe)", "isotope": "59Co", "quadrupole_coupling_size_MHz": 2.8, "highest_NQR_line_MHz": 0.599}}}, "structure": {"cell": {"a": 8.582, "b": 4.017, "c": 5.716, "beta": 109.66}, "sites": [["Fe", "2a", 0, 0, 0], ["Fe", "4i", 0.2452, 0, 0.3746], ["Fe", "4i", 0.2484, 0, 0.8719], ["Fe", "4i", 0.5008, 0, 0.7469], ["Co", "2c", 0, 0, 0.5]], "relaxed_in": "r²SCAN", "starting_structure": "a calculated one from the Alexandria database"}, "ground_state": {"method": "r²SCAN", "program": "dft", "energy_above_hull_meV_per_atom": 5, "magnetic_order": "ferromagnetic"}, "notes_on_the_results": {"notes": ["By Löwdin's projections, Co's d orbitals hold 7.77 electrons, and dxy + dx²−y² − (dxz + dyz)/2 − dz² is −0.01, with z along the axis of Vzz. These counts move charge from anions to cations, so they compare only between sites with like neighbours, and to about 0.03 electron. A positive imbalance makes Vzz more positive, but uneven p orbitals, which aren't counted, often outweigh it.", "At Fe1, Fe2, Fe3 and Fe4, a coarser mesh of k-points may change the gradient by up to a quarter, or by 0.04 × 10²¹ V/m² where it is small.", "Where the asymmetry is near 1, Vzz's sign and axis say little."]}, "run_times": {"this_property": ["r²SCAN single point with electric field gradients, 2 runs (8 atoms, spin-polarised): 95 s (2,112 k-points) and 2.7 min (4,200 k-points) on 16 vCPUs (AMD EPYC).", "r²SCAN single point (8 atoms, 972 k-points, spin-polarised): 54 s on 16 vCPUs (AMD EPYC).", "Together these used 83 vCPU-minutes."]}}